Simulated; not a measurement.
{"formula": "BaSrHf2O6", "space_group": "I-42m", "property": "electronic permittivity and Born charges", "method": {"name": "HSE06 perturbation theory, with the ions held, on the structure from r²SCAN", "program": "dft", "known_error": "In our tests of HSE06 on 19 crystals without moments, the electronic permittivity was typically 2% from the measured one, and at worst 35% too low."}, "notes": ["The indices and the reflectance, at normal incidence, hold well below the gap and above the vibrations, and the polarisability is by Clausius and Mossotti's relation. A single permittivity is a mean over directions, and the single index and the reflectance follow from the mean electronic permittivity. The principal indices are listed lowest first, and the birefringence is their spread.", "Tensors have x along a and y in the plane of a and b, and a Born tensor is that of the atom at its site's listed position, with a row for each direction of the field. An element's sites are numbered in the structure's order.", "The values leave out spin–orbit coupling.", "The remaining notes are on the crystal's structure and ground state.", "The gap in r²SCAN is typically 20 to 30% too narrow, by our tests."], "caution": "Some of these results are doubtful; see the notes after them.", "values": {"electronic_permittivity": 4.01, "refractive_index": 2.0, "principal_refractive_indices": [1.996, 1.996, 2.012], "birefringence": 0.016, "reflectance_below_the_gap": 0.111, "electronic_polarisability_Å3_per_formula_unit": 16.9, "electronic_permittivity_tensor": [[3.98, 0, 0], [0, 3.98, 0], [0, 0, 4.05]], "born_charges_e": [{"site": "Ba", "mean": 2.7, "tensor": [[2.64, 0, 0], [0, 2.64, 0], [0, 0, 2.81]]}, {"site": "Sr", "mean": 2.55, "tensor": [[2.5, 0, 0], [0, 2.5, 0], [0, 0, 2.64]]}, {"site": "Hf", "mean": 5.58, "tensor": [[5.57, -0.2, 0], [0.2, 5.57, 0], [0, 0, 5.6]]}, {"site": "O1", "mean": -2.73, "tensor": [[-1.79, 0, 0], [0, -2.01, 0], [0, 0, -4.39]]}, {"site": "O2", "mean": -2.73, "tensor": [[-3.12, 1.21, -0.06], [1.21, -3.12, -0.06], [-0.06, -0.06, -1.97]]}]}, "structure": {"cell": {"a": 5.824, "c": 8.34}, "sites": [["Ba", "2a", 0, 0, 0], ["Sr", "2b", 0, 0, 0.5], ["Hf", "4d", 0, 0.5, 0.25], ["O", "4c", 0, 0.5, 0], ["O", "8i", 0.212, 0.212, 0.2595]], "relaxed_in": "r²SCAN", "starting_structure": "a calculated one from the Alexandria database"}, "ground_state": {"method": "r²SCAN", "program": "dft", "energy_above_hull_meV_per_atom": 14, "magnetic_order": "none"}, "notes_on_the_results": {"notes": ["Those differ slightly, which adds to the error of any difference between the runs, and can by itself fail a check.", "The field's first k-mesh was too coarse, so HSE06's response is from a finer one.", "The structure's stability wasn't tested in HSE06. In r²SCAN a vibration at Γ is imaginary, at 35i cm⁻¹."]}, "run_times": {"this_property": ["HSE06 single point (10 atoms, 16 k-points): 9 s on 16 vCPUs (AMD EPYC).", "HSE06 DFPT permittivity and Born charges with their ground state (10 atoms, 16 k-points): 2.7 min on 16 vCPUs (AMD EPYC).", "HSE06 DFPT permittivity and Born charges with their ground state (10 atoms, 75 k-points, further k-points of its own for the field's response): 62 s on 16 vCPUs (AMD EPYC).", "Together these used 63 vCPU-minutes."]}}